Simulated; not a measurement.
{"molecule": "YCl3(C2H4)", "what": "The cross section and rate for the ionisation of trichloro(ethylene)yttrium by electrons, with its polarisability, in the gas", "formula": "C2H4Cl3Y", "ligands": {"C2H4": "ethylene"}, "about": "Each species is calculated as one molecule in vacuum, in its lowest form found. Molecules are chosen to fill series, and some have never been made.", "series": ["The ions of MCl3(C2H4), in the gas", "The ions of YCl3L (L neutral), in the gas"], "method": {"structure": "The lowest form found of the neutral, a singlet, from starts that the learned potential OrbMol-v2 proposed. It was relaxed in ωB97X-D3(BJ), in PySCF.", "cross_section": "The binary-encounter-Bethe (BEB) model of Kim and Rudd (Phys. Rev. A 50, 3954), a formula with no fitted constant, on the binding and kinetic energies of Hartree–Fock orbitals from PySCF 2.15.1. Those are in def2-TZVP. The level with the largest share (95%) of the orbital that ωB97X-D3(BJ)'s ion lacks is moved to ωB97M-V's vertical ionisation energy, as is any that lies above that, and the others keep Hartree–Fock's energies, which are often too deep. The rates depend strongly on those levels, so they're rougher than the peak. It's the total over all the ions that a collision gives, but leaves out excitation followed by autoionisation. Orbitals of like energies are listed together. Atoms beyond Ne have that basis uncontracted, and SBKJC core potentials, after Huo and Kim (Chem. Phys. Lett. 319, 576). Ionisation from those cores is left out.", "on_G₀W₀'s_levels": "The same sum, on ωB97X-D3(BJ)'s orbitals in that basis, with their binding energies from PySCF's G₀W₀ (density-fitted, by analytic continuation), and with no level moved. Each estimates a band of the photoelectron spectrum, without spin–orbit coupling, though beyond about 20 eV a real band often breaks up into satellites. Levels that DFT puts deeper than 40 eV only keep DFT's energies, and are marked so. A level's make-up is Löwdin's, in the free atoms' orbitals.", "dipole_and_polarisability": "ωB97M-V without its VV10 term, in PySCF, with all electrons in x2c-TZVPPall and diffuse functions. The polarisability is the electronic part alone, from the dipole in small static fields."}, "checks_against_measurements": ["On 1 measured peak cross section of a transition metal's compound, BEB on Hartree–Fock's levels is off by 0.30 Å² (2.0%), but that is too few to judge. BEB on G₀W₀'s levels is off by 9.7%.", "The rates, and the cross sections away from the peak, aren't checked.", "On 23 measured first photoelectron bands of transition metals' compounds (mostly closed shells), G₀W₀ is off by a mean of 0.25 eV (2.6%) and at most 0.7 eV, which passes the limit of 5% that was set beforehand. Their deeper levels aren't checked.", "On 16 measured polarisabilities (of hydrides, halides, three metallocenes and OsO4), ωB97M-V is off by a mean of 0.31 Å³ (3.6%), which passes the limit of 6% that was set beforehand, as do its trends. It had no case like this one, so this counts as unchecked."], "vertical_ionisation_energy_eV": {"ωB97M-V": 11.15, "PBE0-D3(BJ)": 10.55, "r²SCAN-D4": 10.26, "B2GP-PLYP-D3(BJ)": 10.92, "CCSD(T)": 11.24}, "Hartree–Fock_orbitals_[binding_eV,kinetic_eV,electrons]": [[12.0, 22.7, 2, "moved to the ionisation energy"], [12.2, 22.8, 6], [12.4, 21.9, 4], [13.0, 24.8, 6], [13.5, 23.0, 2], [15.7, 28.9, 2], [18.0, 34.8, 2], [19.5, 25.5, 2], [23.6, 34.0, 2], [28.1, 16.8, 4], [28.6, 14.8, 2], [30.4, 40.7, 2], [37.0, 35.2, 6], [62.1, 24.4, 2], [307.7, 435.9, 4]], "BEB_cross_section_Å²": {"12 eV": 0.102, "15 eV": 2.39, "20 eV": 6.67, "30 eV": 12.3, "50 eV": 16.8, "70 eV": 17.7, "100 eV": 17.1, "200 eV": 13.4, "500 eV": 7.74, "1000 eV": 4.66}, "its_peak": {"eV": 72, "Å²": 17.7}, "BEB_rate_coefficient_for_Maxwellian_electrons_m³_per_s": {"kT = 2 eV": {"value": 2.9e-16, "with_the_methods'_highest_and_lowest_ionisation_energies": [2.9e-16, 3.5e-16]}, "kT = 3 eV": {"value": 3e-15, "with_the_methods'_highest_and_lowest_ionisation_energies": [3e-15, 3.3e-15]}, "kT = 5 eV": {"value": 2.2e-14, "with_the_methods'_highest_and_lowest_ionisation_energies": [2.2e-14, 2.4e-14]}, "kT = 10 eV": {"value": 1.2e-13, "with_the_methods'_highest_and_lowest_ionisation_energies": [1.2e-13, 1.3e-13]}}, "on_G₀W₀'s_levels": {"G₀W₀_levels_[binding_eV,kinetic_eV,electrons,make-up]": [[11.4, 22.9, 4, "97% Cl 3p"], [11.6, 22.7, 8, "92% Cl 3p"], [12.2, 24.2, 4, "84% Cl 3p"], [12.5, 24.8, 2, "76% Cl 3p"], [13.0, 26.3, 2, "77% C 2p"], [14.9, 29.2, 2, "51% C 2p, 47% H 1s"], [16.7, 35.3, 2, "69% C 2p, 25% H 1s"], [18.2, 25.9, 2, "67% C 2p, 27% H 1s"], [21.4, 34.9, 2, "35% H 1s, 34% C 2s"], [23.8, 16.0, 6, "89% Cl 3s"], [26.5, 41.3, 2, "64% C 2s, 20% H 1s"], [33.5, 35.3, 6, "96% Y 4p"], [55.0, 24.5, 2, "98% Y 4s", "DFT's"], [281.6, 435.4, 4, "99% C 1s", "DFT's"]], "BEB_cross_section_Å²": {"12 eV": 0.302, "15 eV": 3.27, "20 eV": 8.0, "30 eV": 14.2, "50 eV": 19.1, "70 eV": 19.8, "100 eV": 19.0, "200 eV": 14.7, "500 eV": 8.44, "1000 eV": 5.07}, "its_peak": {"eV": 69, "Å²": 19.8}, "BEB_rate_coefficient_for_Maxwellian_electrons_m³_per_s": {"kT = 2 eV": 4.2e-16, "kT = 3 eV": 3.9e-15, "kT = 5 eV": 2.7e-14, "kT = 10 eV": 1.4e-13}, "agreement": "Its first level, at 11.29 eV, is 1% above ωB97M-V's vertical ionisation energy without its spin–orbit shift. Its peak is 12% above that on Hartree–Fock's levels, and its rate at kT = 3 eV is 31% above theirs."}, "in_ωB97M-V": {"dipole_moment_D": 3.88, "mean_polarisability_Å³": 15.4}, "atoms_in_ωB97X-D3(BJ)_Å": "Y 0.000 0.000 0.000; Cl -0.242 0.657 -2.345; Cl 0.005 -2.383 0.565; Cl 0.987 1.576 1.590; C -2.807 0.143 0.144; C -2.413 0.482 1.374; H -3.088 0.888 -0.593; H -2.877 -0.901 -0.156; H -2.357 1.518 1.693; H -2.152 -0.275 2.111", "run_times": ["ωB97X-D3(BJ) relaxations of a neutral species, with its vibrations, and its single points in four functionals and with spin–orbit coupling, and its ions at that structure, its Hartree–Fock orbitals and its dipole in small fields, in PySCF (10 atoms): 915 s on 8 vCPUs (AMD EPYC).", "ωB97X-D3(BJ) single points of a neutral and its cation, with the neutral's Hartree–Fock orbitals and G0W0 levels, in PySCF (10 atoms): 116 s on 8 vCPUs (AMD EPYC)."]}